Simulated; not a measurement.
{"formula": "AgCrP2Se6", "space_group": "C2", "property": "piezoelectric response", "method": {"name": "r²SCAN+rVV10, from the Berry phases and stresses of strained cells, the Born charges and the vibrations at Γ, at 0 K, with those charges from Berry phases, and with the electronic permittivity in PBEsol+U (U = 2.8 eV on Cr), in its magnetic order", "program": "dft", "known_error": "In our tests of r²SCAN on three crystals like wurtzite, d₃₃ was 2 to 20% from the measured one, and a soft crystal's coefficients, or those whose electrons' and atoms' parts largely cancel, can be much further off; none of those tests was on a magnet."}, "notes": ["The coefficients are the independent ones of one domain, in Voigt's notation, with x along a and y in the plane of a and b. e is for a held strain, and d for a free crystal. Both change sign in the inverted crystal.", "The remaining notes are on the crystal's structure and ground state.", "Without a U, the gap in r²SCAN+rVV10 of a compound with moments on an open d shell can be several times too narrow.", "r²SCAN+rVV10 can choose the wrong magnetic order, or give one to a crystal that really has none."], "caution": "Some of these results are doubtful; see the notes after them.", "structure": {"cell": {"a": 6.32, "b": 10.955, "c": 7.023, "beta": 106.64}, "sites": [["Ag", "2a", 0, 0, 0], ["Cr", "2a", 0, 0.6656, 0], ["P", "4c", 0.0521, 0.3329, 0.1639], ["Se", "4c", 0.2192, 0.5093, 0.2534], ["Se", "4c", 0.2257, 0.6744, 0.7499], ["Se", "4c", 0.2442, 0.8143, 0.2503]], "relaxed_in": "r²SCAN+rVV10", "starting_structure": "a calculated one from the Materials Project"}, "values": {"largest_longitudinal_e_C_per_m2": 0.06, "largest_longitudinal_d_pC_per_N": 1.0, "largest_shear_d_pC_per_N": 3.2, "size_of_hydrostatic_d_pC_per_N": 0.4, "largest_longitudinal_g_mV_m_per_N": 7.0, "largest_thickness_coupling_k2_percent": 0.0, "largest_shear_thickness_coupling_k2_percent": 0.1, "largest_clamped_film_e31f_C_per_m2": 0.08, "largest_harvesting_figure_GPa": 0.04, "e_C_per_m2": {"e14": 0.01, "e16": 0.05, "e21": 0.06, "e22": -0.05, "e23": -0.02, "e25": -0.01, "e34": 0.02, "e36": 0.0}, "d_pC_per_N": {"d14": 2.2, "d16": 2.0, "d21": 1.0, "d22": -0.9, "d23": -0.6, "d25": -1.6, "d34": 2.2, "d36": 0.0}, "elastic_constants_GPa": {"C11": 95.5, "C12": 37.8, "C13": 7.9, "C22": 96.9, "C23": 9.0, "C33": 32.9, "C44": 7.3, "C55": 7.7, "C66": 28.5, "C15": 0.0, "C25": -0.6, "C35": -0.2, "C46": -0.7}}, "ground_state": {"method": "r²SCAN+rVV10", "program": "dft", "energy_above_hull_meV_per_atom": 0, "magnetic_order": "ferromagnetic", "kind_of_order_is_decided_in_this_method": false}, "notes_on_the_results": {"notes": ["Perturbation theory here doesn't take r²SCAN with spin, so the electronic permittivity, on which k² and g rest in part, is PBEsol+U's. HSE06 gave no electronic permittivity. The response to a field didn't converge with the k-points of our usual mesh, and no finer one was run. So PBEsol stood in for HSE06, with a U of 2.8 eV on Cr. In our tests PBEsol+U's value was 8 to 34% above HSE06's in seven magnets, and 81% in one with a narrow gap, so it doesn't compare well with another crystal's in HSE06.", "The longitudinal e is largest in size along (x, y, z) = (0.86, 0.51, 0.00), at +0.06 C/m². Of that, +0.24 comes from the electrons with the atoms held, and −0.18 from the atoms' shifts, to which the vibration at 145 cm⁻¹ (86% Se, by kinetic energy) gives −0.09.", "A plate's most nearly longitudinal thickness vibration has a coupling k² of under 0.1%, however the plate is cut. A shear thickness vibration's k² is up to 0.1%, with the normal along (x, y, z) = (0.57, 0.00, 0.82). Its motion is along (x, y, z) = (0.00, 1.00, 0.00), with an e of 0.03 C/m² in size and a stiffness at zero field of 13.6 GPa. The static permittivity along that normal is 10.7.", "In a film that its substrate holds in the plane, the transverse coefficient e₃₁,f, which is the charge on its faces for a stretch in the plane, is up to 0.08 C/m² in size, with the film's normal along b. With that normal, e₃₁,f is +0.08 C/m² for a stretch along (x, y, z) = (0.99, 0.00, −0.12), against −0.02 for one across that. Of the +0.08, +0.31 comes from the electrons with the atoms held, and −0.23 from the atoms' shifts, to which the vibration at 147 cm⁻¹ (87% Se, by kinetic energy) gives −0.17. The harvesting figure e₃₁,f²/ε is under 0.1 GPa.", "In size, the largest longitudinal d is 1.0 pC/N, along (x, y, z) = (0.84, 0.51, 0.17). The largest voltage coefficient g of a plate with electrodes on its faces, which is d over the free crystal's permittivity, both along its normal, is 7.0 mV m/N, along (x, y, z) = (0.61, 0.46, 0.65). The largest shear coefficient of any cut is 3.2 pC/N in size, with the field along (x, y, z) = (0.67, 0.00, 0.74), and the shear in a plane that contains the field. The hydrostatic coefficient, which is the polarisation that an equal pressure on all sides gives, is 0.4 pC/N in size. For a field along the polar axis, in whichever sense gives the larger result, the least of the three principal strain coefficients is −0.9 pC/N.", "No total e here reaches 0.1 C/m², and two programs' values can differ by 0.02 C/m², so e and the figures that follow from it are rough.", "For comparison, the crystal was relaxed again and calculated wholly in PBEsol, with a U of 2.8 eV on Cr, without dispersion forces. Its volume there is the same. Its gap on the k-mesh is then 0.58 eV. That gives a largest longitudinal e of 0.07 C/m² and d of 1.6 pC/N. That relaxation, and any run in PBEsol with phonons or Berry phases, count in this record's times, but not in its values.", "The remaining notes are on the crystal's structure and ground state.", "The magnetic order is undecided, since the lowest states are too close to rank with confidence.", "The gap depends on the order: in r²SCAN+rVV10 and on the same k-points, another state, with opposed spins and no net moment, has a gap that is 0.11 eV wider."]}, "run_times": {"this_property": ["r²SCAN+rVV10 finite-difference Γ-point phonons with their ground state (10 atoms, 100 k-points, spin-polarised): 3.5 min on 16 vCPUs (AMD EPYC).", "r²SCAN+rVV10 single point with Berry-phase polarisation, 40 runs (10 atoms, spin-polarised): from 16 s (6×6×6 k-mesh) to 2.0 min (7×7×7 k-mesh) on 16 vCPUs, summing to 32 min.", "HSE06 single point (10 atoms, 40 k-points, spin-polarised): 89 s on 16 vCPUs (Intel Xeon).", "HSE06 DFPT permittivity and Born charges with their ground state (10 atoms, 40 k-points, spin-polarised): 2.7 h on 32 vCPUs (Intel Xeon).", "PBEsol+U single point, 3 runs (10 atoms, spin-polarised): from 17 s (45 k-points) to 60 s (180 k-points) on 4 vCPUs, summing to 2.1 min.", "PBEsol+U single point with band energies, 6 runs (10 atoms, 180 k-points, spin-polarised): from 9 s (bands at 17 k-points) to 48 s (bands at 198 k-points) on 16 vCPUs (AMD EPYC), summing to 2.4 min.", "PBEsol+U DFPT permittivity and Born charges with their ground state (10 atoms, 180 k-points, further k-points of its own for the field's response, spin-polarised): 5.3 min on 16 vCPUs (Intel Xeon).", "PBEsol+U relaxation, 2 runs (10 atoms, spin-polarised): 20 s (180 k-points, 2 steps) and 25 s (100 k-points, 8 steps) on 16 vCPUs (AMD EPYC).", "PBEsol+U DFPT Γ-point phonons, permittivity and Born charges with their ground state (10 atoms, 180 k-points, further k-points of its own for the field's response, spin-polarised): 2.6 min on 16 vCPUs (AMD EPYC).", "PBEsol+U single point with Berry-phase polarisation, 9 runs (10 atoms, 448 k-points, spin-polarised): 31 to 78 s each on 16 vCPUs, summing to 7.4 min.", "Together these used 102 vCPU-hours."]}}